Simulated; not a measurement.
{"formula": "Ir4Pt", "space_group": "Immm", "property": "Mössbauer parameters", "of": {"nucleus": "193Ir"}, "method": {"name": "r²SCAN", "program": "dft", "known_error": "These runs use's own PAW data, which differ from the ground state's."}, "notes": ["Spin–orbit coupling is left out, which can move the gradients at and beside Ir and Pt. In our tests it moved some heavy elements' by next to nothing, and Bi's in Bi₂Se₃ by over half."], "caution": "Some of these results are doubtful; see the notes after them.", "structure": {"cell": {"a": 2.732, "b": 3.856, "c": 13.677}, "sites": [["Ir", "4i", 0, 0, 0.2008], ["Ir", "4i", 0, 0, 0.3975], ["Pt", "2a", 0, 0, 0]], "relaxed_in": "r²SCAN", "starting_structure": "a calculated one from the Alexandria database"}, "values": {"sites": {"Ir1": {"isomer_shift_mm_per_s": 0.0, "quadrupole_splitting_mm_per_s": 0.38, "Vzz_1e21_V_per_m2": 2.4, "asymmetry": 0.41, "Vzz_axis": "along a (towards a neighbouring Ir)"}, "Ir2": {"isomer_shift_mm_per_s": -0.22, "quadrupole_splitting_mm_per_s": -0.37, "Vzz_1e21_V_per_m2": -2.25, "asymmetry": 0.57, "Vzz_axis": "along a (towards a neighbouring Ir)"}}, "mean_isomer_shift_mm_per_s": -0.11}, "ground_state": {"method": "r²SCAN", "program": "dft", "energy_above_hull_meV_per_atom": 45, "magnetic_order": "none"}, "notes_on_the_results": {"notes": ["The parameters are for atoms at rest. Velocities are for the γ ray of 73 keV. The splitting has the sign of eQVzz, for the ground level's tabulated quadrupole moment Q of +751 mb (Stone, IAEA, INDC(NDS)-0833, 2021). A site's number counts its element's sites in the structure's order.", "At Ir1, a coarser mesh of k-points changes the quadrupole splitting by 0.03 mm/s.", "By Löwdin's projections in the DFT code, Ir1's d orbitals hold 7.84 electrons, and dxy + dx²−y² − (dxz + dyz)/2 − dz² is +0.02, with z along the axis of Vzz; Ir2's d orbitals hold 7.89 electrons, and dxy + dx²−y² − (dxz + dyz)/2 − dz² is −0.02, with z along the axis of Vzz. These counts move charge from anions to cations, so they compare only between sites with like neighbours, and to about 0.03 electron. A positive imbalance makes Vzz more positive, but uneven p orbitals, which aren't counted, often outweigh it.", "The isomer shift is against Ir metal, from the density at the nucleus by a straight line that is fitted to the measured shifts of 7 sites. So few sites make the known error itself unsure, and five of them are complex ions, which we calculated in salts of our own choice."]}, "run_times": {"this_property": ["r²SCAN single point with electric field gradients (5 atoms, 5,400 k-points): 78 s on 4 vCPUs (Intel Xeon).", "r²SCAN single point with electric field gradients on a coarser k-mesh as a check (5 atoms, 2,688 k-points): 42 s on 4 vCPUs (Intel Xeon).", "r²SCAN single point (5 atoms, 1,280 k-points): 19 s on 4 vCPUs (AMD EPYC).", "Together these used 9.3 vCPU-minutes."]}}